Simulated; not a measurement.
{"formula": "SrCa7Mn7TiO22", "space_group": "Cm", "property": "band gap", "method": {"name": "HSE06, without phonons or spin–orbit coupling", "program": "dft", "known_error": "In our tests HSE06 and r²SCAN disagreed on which magnets are half-metals, as on Co₂MnSi and Co₂FeSi, and we have no test of one spin's gap against measurement."}, "notes": ["HSE06 exaggerates a metal's splitting of the spins, and can make a half-metal of one that really has no such gap, or no moments.", "The calculation keeps the crystal's symmetry, so it could miss a gap that needs orbitals or charges to order, or atoms to pair.", "The remaining notes are on the crystal's structure and ground state.", "r²SCAN+U can choose the wrong magnetic order, or give one to a crystal that really has none."], "caution": "The crystal's structure or ground state is in some doubt; see the notes after the results.", "structure": {"cell": {"a": 10.622, "b": 10.658, "c": 7.659, "beta": 89.96}, "sites": [["Sr", "2a", -0.0081, 0, -0.0233], ["Ca", "2a", -0.003, 0, 0.4827], ["Ca", "2a", 0.4768, 0, 0.4808], ["Ca", "2a", 0.5008, 0, 0.9758], ["Ca", "4b", 0.2407, 0.2461, 0.9762], ["Ca", "4b", 0.2561, 0.2383, 0.4828], ["Mn", "2a", 0.2456, 0, 0.7259], ["Mn", "2a", 0.2456, 0, 0.2322], ["Mn", "2a", 0.7447, 0, 0.7214], ["Mn", "4b", 0.4994, 0.2497, 0.223], ["Mn", "4b", 0.5, 0.2486, 0.7322], ["Ti", "2a", 0.7386, 0, 0.2556], ["O", "2a", 0.2129, 0, 0.4782], ["O", "2a", 0.6937, 0, 0.4744], ["O", "4b", 0.1265, 0.1268, 0.7723], ["O", "4b", 0.1259, 0.376, 0.1696], ["O", "4b", 0.1265, 0.3761, 0.7884], ["O", "4b", 0.1275, 0.1266, 0.1767], ["O", "4b", 0.3756, 0.1231, 0.2559], ["O", "4b", 0.3756, 0.1229, 0.7059], ["O", "4b", 0.3735, 0.3762, 0.2581], ["O", "4b", 0.3731, 0.3758, 0.6892], ["O", "4b", 0.5351, 0.2456, 0.4766], ["O", "4b", 0.4574, 0.2524, 0.9778]], "relaxed_in": "r²SCAN+U (U = 1.7 eV on Mn and 1.4 eV on Ti)", "starting_structure": "a calculated one from the Materials Project"}, "values": {"band_gap_eV": 0.0, "gap_of_one_spin_eV": 2.77, "sizes_of_the_largest_moments_within_atomic_spheres_μB": {"Mn": 3.2}}, "ground_state": {"method": "r²SCAN+U", "program": "dft", "energy_above_hull_meV_per_atom": 89, "band_gap_eV": 0.0, "magnetic_order": "ferrimagnetic", "kind_of_order_is_decided_in_this_method": false}, "notes_on_the_results": {"notes": ["It is a half-metal in HSE06: the minority spin has a gap of 2.77 eV, with the Fermi level about 1.3 eV above the gap's lower edge.", "In r²SCAN+U it is a half-metal too.", "The remaining notes are on the crystal's structure and ground state.", "The crystal's relaxation moved far from the starting structure.", "The magnetic order is undecided, since the lowest states are too close to rank with confidence.", "Against the structure on which the magnetic orders were first compared, the lowest one's relaxation shifts atoms by up to 0.05 Å.", "The crystal comes out as a metal with its U, which suits insulators: a U favours moments, and an order of charges or orbitals that would open a gap can be missed."]}, "run_times": {"this_property": ["HSE06 single point with band energies, 2 runs (38 atoms, 32 k-points, bands at 3 k-points, spin-polarised): 1.9 to 2.0 min each on 32 vCPUs (Intel Xeon).", "PBEsol+U single point, 2 runs (38 atoms, 8 k-points, spin-polarised): 33 to 40 s each on 4 vCPUs (Intel Xeon).", "PBEsol+U search for the lowest filling of the orbitals (38 atoms, 8 k-points, spin-polarised, light settings): 7.7 min on 4 vCPUs (Intel Xeon).", "Together these used 2.7 vCPU-hours."]}}